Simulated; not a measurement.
{"formula": "C5H4N4S", "space_group": "Ibam", "property": "effective masses", "method": {"name": "r²SCAN+rVV10 without spin–orbit coupling or phonons, as the bare bands' conductivity masses, averaged over each edge's carriers at 300 K", "program": "The DFT code and BoltzTraP2 26.3.1"}, "notes": ["A carrier's mass is the harmonic mean over directions.", "The distance to the next band is the least at one k-point, among the states within 0.1 eV of the edge.", "A density-of-states mass gives the effective density of states at 300 K, and can lie under the conductivity mass where a band isn't parabolic.", "Coordinates of k are in the reciprocal axes of the conventional cell.", "The remaining notes are on the crystal's structure and ground state.", "In a crystal of molecules, the gap in r²SCAN+rVV10 was typically 35 to 45% narrower than by G₀W₀ in our tests."], "caution": "Some of these results are doubtful; see the notes after them.", "structure": {"cell": {"a": 13.176, "b": 14.469, "c": 6.338}, "sites": [["C", "8j", 0.1247, 0.1826, 0], ["C", "8j", 0.154, 0.0317, 0], ["C", "8j", 0.1996, 0.634, 0], ["C", "8j", 0.2005, 0.4532, 0], ["C", "8j", 0.2403, 0.5434, 0], ["H", "8j", 0.0664, 0.9088, 0], ["H", "8j", 0.0755, 0.2425, 0], ["H", "8j", 0.1219, 0.4316, 0], ["H", "8j", 0.2487, 0.2692, 0], ["N", "8j", 0.0835, 0.1002, 0], ["N", "8j", 0.1363, 0.9402, 0], ["N", "8j", 0.2252, 0.2004, 0], ["N", "8j", 0.2249, 0.8918, 0], ["S", "8j", 0.078, 0.6632, 0]], "relaxed_in": "r²SCAN+rVV10", "starting_structure": "a measured one from the Crystallography Open Database"}, "values": {"electron_mass_mₑ": 3.0, "electron_masses_by_direction_mₑ": {"along c": 2.5, "along a": 2.5, "along b": 5.3}, "electron_density_of_states_mass_mₑ": 3.1, "effective_density_of_conduction_states_at_300_K_per_cm3": 1.4e+20, "conduction_bottom_at": "near k = (0, 0.8, 0)", "distance_to_the_next_conduction_band_eV": 0.27, "hole_mass_mₑ": 15, "hole_masses_by_direction_mₑ": {"along c": 11, "along a": 13, "along b": 34}, "hole_density_of_states_mass_mₑ": 12, "effective_density_of_valence_states_at_300_K_per_cm3": 1e+21, "valence_top_at": "near k = (0, 0.8, 0)", "distance_to_the_next_valence_band_eV": 0.0}, "ground_state": {"method": "r²SCAN+rVV10", "program": "dft", "energy_above_hull_meV_per_atom": 192, "magnetic_order": "none"}, "notes_on_the_results": {"on_the_method": {"known_error": "We have no test on crystals of molecules or on bands as narrow as its holes', whose masses depend strongly on the functional, and whose real carriers often hop as small polarons."}}, "run_times": {"this_property": ["r²SCAN+rVV10 single point with band energies, 5 runs (56 atoms, 24 k-points): from 6 s (bands at 1 k-point) to 47 s (bands at 320 k-points) on 16 vCPUs (AMD EPYC), summing to 2.5 min.", "BoltzTraP2, band interpolation and Boltzmann transport (56 atoms, 12 bands, 174 irreducible k-points): 5 s on 4 vCPUs (AMD EPYC).", "Together these used 41 vCPU-minutes."]}}